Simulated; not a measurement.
{"formula": "AgCuAl2Se4", "space_group": "I-42m", "property": "point defect", "of": {"defect": "N on Se's site"}, "method": {"name": "DD-RSH-CAM supercell at one k-point, with the atoms held where r²SCAN left them after a search in PBEsol, and corrected for its size", "program": "VASP 6.6.1, with our DFT code for the band gap and the permittivities, and pydefect 0.10.1 for the correction", "known_error": "Four deep acceptors' levels were 0.4 to 1.2 eV deeper than measured."}, "notes": ["Charges from +1 to −1 were calculated, in a supercell of 48 atoms whose images lie 10.6 Å apart. There, at one mean-value k-point, away from Γ, VASP relaxed eight defect structures with PBEsol, and then, with r²SCAN, the best at each charge that the defect held. A relaxation stops, often at its first step in the second functional, once it is predicted to gain under 4 meV more in the first or 8 meV in the second, and that gain is counted. One that runs out of steps may have up to 50 meV left. The size correction (after Kumagai and Oba) uses a static permittivity of 8.3 to 8.9 by axis.", "Only the nearest neighbours are listed, so longer bonds may be left out.", "The remaining notes are on the crystal's structure and ground state.", "r²SCAN puts Cu's and Ag's filled d levels too high, so such a compound's gap is typically 0.6 to 1.1 eV too narrow, and can close."], "values": {"host_band_gap_eV": 2.35, "stable_charges": [0, -1], "further_charges_may_be_stable": true, "transition_levels": [{"charges": "0/-1", "above_valence_band_eV": 1.21, "below_conduction_band_eV": 1.14}]}, "structure": {"cell": {"a": 5.595, "c": 11.775}, "sites": [["Ag", "2a", 0, 0, 0], ["Cu", "2b", 0, 0, 0.5], ["Al", "4d", 0, 0.5, 0.25], ["Se", "8i", 0.2346, 0.2346, 0.368]], "relaxed_in": "r²SCAN", "starting_structure": "a calculated one from the Alexandria database"}, "ground_state": {"method": "r²SCAN", "program": "our DFT code", "energy_above_hull_meV_per_atom": 34, "magnetic_order": "none"}, "notes_on_the_results": {"notes": ["VASP then ran DD-RSH-CAM on two of the defect's structures and on the perfect cell, with the atoms held. Those are the states that were stable in r²SCAN or might become so, and the hybrid hasn't tested any other charge. The valence-band top is the perfect cell's highest level, moved by r²SCAN's step from its k-point to the true top, and the gap of 2.4 eV is DD-RSH-CAM's by our DFT code. DD-RSH-CAM's share of exact exchange falls from 100% at short range to 15% at long range, which is the inverse of the crystal's electronic permittivity, and is half way between at 0.4 Å. In our tests DD-RSH-CAM gives Cu₂O its measured gap, but makes those of CuCl, CuBr and CuI 0.5 to 0.8 eV too wide.", "As the Fermi level rises through the gap, the defect's charge goes from 0 to −1. (0/−1) lies 1.21 eV above the valence-band top and 1.14 eV below the conduction-band bottom. No positive state was found to be stable in the gap (but no starting structure put a second hole into the first one's distortion).", "Counting from the valence-band top, the study from r²SCAN's energies, in HSE06's gap of 1.7 eV, has (0/−1) at 0.49 eV. That puts (0/−1) 1.25 eV below HSE06's conduction-band bottom. That study's energy at a charge of 0 isn't plain r²SCAN's, whose self-interaction tends to spread a carrier. The trapped hole's energy is taken from its orbital, as calculated in the same structure without that carrier.", "At a charge of −1, it has 2 Al at 1.82 Å, 1 Cu at 1.98 Å and 1 Ag at 2.27 Å, where Se had 1 Cu at 2.42 Å, 2 Al at 2.42 Å and 1 Ag at 2.61 Å, and lies 0.4 Å off the site. At a charge of 0, with one unpaired electron and 86% of the atoms' spin on one Cu, it has 2 Al at 1.87 Å, 1 Cu at 1.94 Å and 1 Ag at 2.25 Å, where Se had 1 Cu at 2.42 Å, 2 Al at 2.42 Å and 1 Ag at 2.61 Å, and lies 0.4 Å off the site, and one Cu atom has moved 0.7 Å towards the defect's site.", "With self-interaction taken out, the study in r²SCAN traps a hole 0.49 eV from the valence-band top, at a charge of 0. Methods can differ by half an eV or more on such a carrier, even on one structure."]}, "run_times": {"this_property": ["Our DFT code, r²SCAN DFPT permittivity and Born charges with their ground state (8 atoms, 147 k-points, 8×8×8 k-mesh for the density and further k-points of its own for the field's response): 34 s on 16 vCPUs (AMD EPYC).", "Our DFT code, RPA@r²SCAN dielectric matrix at one q-point with its ground state (8 atoms, 4 k-points, 769 empty bands, 150 eV screening cutoff): 13 s on 16 vCPUs (Intel Xeon).", "Our DFT code, DD-RSH-CAM single point (8 atoms, 75 k-points): 36 s on 16 vCPUs (Intel Xeon).", "Our DFT code, r²SCAN single point (8 atoms, 75 k-points): 11 s on 4 vCPUs (Intel Xeon Platinum 8488C).", "Our DFT code, HSE06 single point (8 atoms, 75 k-points): 35 s on 16 vCPUs (Intel Xeon).", "Our DFT code, r²SCAN single point with band energies (8 atoms, 147 k-points, bands at 4 k-points): 12 s on 4 vCPUs (Intel Xeon).", "Our DFT code, r²SCAN DFPT Γ-point phonons, permittivity and Born charges with their ground state (8 atoms, 147 k-points, 8×8×8 k-mesh for the density and further k-points of its own for the field's response): 3.2 min on 4 vCPUs (Intel Xeon 6975P-C).", "pydefect, finite-size charge corrections, 11 runs: 2 to 3 s each on 4 vCPUs, summing to 27 s.", "Its runs, timed or not, include those on the perfect crystal, and the semilocal search for the defect's structures."]}}